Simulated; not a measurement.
{"title": "On ScF₃(100) at its sixfold site, Al(CH₃)₃ hands one CH₃ to one Sc atom, and leaves with one of the surface's halogen atoms", "sort": "barrier of a ligand exchange", "process": "A model of a step in thermal atomic layer etching. Materials and reagents are varied systematically, so this pair needn't be a known or workable etch.", "equation": "F* + Al(CH₃)₃ → CH₃* + AlF(CH₃)₂", "notation": "A star marks what is bound to the surface. Each gas is the one written molecule, though some would condense or form dimers, as those of Al and Ga do strongly.", "surface": "ScF₃(100) at its sixfold site. The reacting atom is one of the top Sc atoms, chosen for its bonds to F. It starts with 6 F as neighbours, of which 1 F is terminal. Only paths that hand the ligand to that atom were searched.", "series": [{"series": "On fluorides and fluorinated surfaces, Al(CH₃)₃ hands one CH₃ to a metal atom, and leaves with one of the surface's halogen atoms", "what_changes": "the surface", "here": "ScF₃(100) at its sixfold site"}, {"series": "On ScF₃(100) at its sixfold site, a reagent hands one CH₃ to one Sc atom, and leaves with one of the surface's halogen atoms", "what_changes": "the reagent", "here": "Al(CH₃)₃"}, {"series": "On ScF₃(100) at its sixfold site, M(CH₃)₃ hands one CH₃ to one Sc atom, and leaves with one of the surface's halogen atoms", "what_changes": "the central atom M", "here": "Al"}, {"series": "On ScF₃(100) at its sixfold site, Al(CH₃)₂L hands one L to one Sc atom, and leaves with one of the surface's halogen atoms", "what_changes": "the ligand L", "here": "CH₃"}, {"series": "On ScF₃(100) at its sixfold site, AlL₃ hands one L to one Sc atom, and leaves with one of the surface's halogen atoms", "what_changes": "the ligand L", "here": "CH₃"}], "method": {"slab": "The slab was cut from the crystal, at r²SCAN+rVV10's lattice, as a stoichiometric and nonpolar one whose ending the learned potential PET-MAD chose. Both its sides were relaxed in r²SCAN+rVV10 before its lowest atoms were held. For this record DFT relaxed all but the 35 held atoms of the slab's 120 (Sc₃₀F₉₀), in a periodic cell of 12.72 by 12.72 Å at 90° (1.62 nm²) that is 30 Å high.", "dft": "Plane-wave PAW DFT, with a cutoff of 570 eV (around which the plane waves fade out), the Γ point alone, Gaussian smearing of 0.02 eV and a dipole correction. Each gas is one molecule in a box, at the same cutoff. Structures were converged on r²SCAN+rVV10's own forces, to 0.03 eV/Å unless a doubt says otherwise, by our optimiser, in which a learned potential only chooses the next point. Each energy is then a single point with a search for lower electronic states, magnetic ones included. The values in HSE06-D3(BJ), rev-vdW-DF2, RPBE and ωB97M-V are such single points on r²SCAN+rVV10's structures, and not those methods' own minima or saddles. RPBE has no dispersion term, so can put a state that dispersion binds, as it does a large adsorbed molecule, far too high.", "search": "Paths were searched with the potential PET-MAD (PET-MAD-S 1.6, learned from r²SCAN without spin), with D3(BJ) added. From 45 choices of reacting atoms it relaxed 224 poses with the bonds half made, tried to climb from 44 of them to saddles, and drove the bonds from 20 other starts, and found 27 paths, repeats included. The choices were of these sorts: Al goes to a terminal F of the same Sc atom; Al goes to a bridging F of the same Sc atom; Al goes to a bridging F that isn't bonded to that Sc atom. 4 of the lowest paths were then tried in DFT. The record gives one that runs downhill from the gas if there is one, and otherwise the lowest, preferring those without side reactions. Each saddle has a negative curvature in DFT, and was followed down on both sides. A lower path, or another reaction altogether, may exist. Any barrier between the gas and the path's start wasn't searched for in DFT. Where a path's products lie above its saddle, it was ranked mostly by their energy in the potential. The potential also searched for deeper bound states, from about 30 starts in which the ligand had already passed. In r²SCAN+rVV10, none had a rise to the products over 0.1 eV above the path's largest.", "zero_point_terms": "They are harmonic, from the vibrations of 20 atoms at and around the reacting bonds, with all the others held.", "warnings": "The optimiser's points go through the program's interface for dynamics, which can warn of a trajectory's energy whenever the search jumps to an unrelated structure. A real change of electronic state at a given structure shows against its single point, and is then listed as a doubt."}, "known_errors": ["This sort missed our check against the temperatures at which chlorosilanes begin to exchange Cl for F on fluoride powders, which tests only an order. Over 14 cases, the path's highest point over the free reagent in r²SCAN+rVV10 put 16 of 22 like pairs (73%) in the measured order, where the mark was 75% and chance gives 50%. No other reagent or sort of surface was tested. Si(CH₃)₄, which doesn't react, lay above SiCl₄ on 5 of the 5 fluorides that have both values, where the mark was 5 of 6. No single step's measured barrier was found.", "A search with twice the effort and another seed led DFT to a highest saddle or a product over 0.1 eV lower in 8 of 28 repeated cases (by up to 1.19 eV), and to another sort of outcome in 3. On bare oxides alone, it found a lower one in 4 of 7. A finer k-mesh changed 14 cases' energies by 0.003 eV on average (0.4% of their mean size), and by at most 0.01.", "Molecules and crystals passed our check of the changes between like cases, against measured or tabulated enthalpies, which include the vibrations that these energies lack. r²SCAN+rVV10's mean errors, with their shares of the enthalpies' mean size, were 0.17 eV (5%) for 19 sublimations of halides, 0.10 eV (9%) for 13 gaseous dimers and adducts, 0.31 eV (33%) for 9 gas reactions that each exchange two to four F for Cl (half of it from InF₃ alone) and 0.33 eV (35%) for 4 reactions that form gaseous acetylacetonates. In the first two groups its values mostly lie above the enthalpies. On r²SCAN+rVV10's structures the four shares were 4, 8, 50 and 52% in HSE06-D3(BJ); 11, 10, 39 and 46% in rev-vdW-DF2; 43, 42, 41 and 53% in RPBE; 4, 5, 35 and 24% in ωB97M-V.", "Energies are electronic ones, extrapolated to no smearing, with no zero-point, thermal or entropy terms and no spin–orbit coupling. They hold for this slab and coverage, and the slab's size wasn't varied for this case."], "doubts": ["Some of these results are doubtful; see the notes after them."], "reacting_bonds": {"site_and_mechanism": "Al goes to a terminal F of the same Sc atom", "bonds_to_form": ["C130–Sc30", "Al121–F115"], "bonds_to_break": ["Al121–C130"], "bonds_free_to_break_or_stay": ["F115–Sc30"]}, "outcome": "Two saddles were found on the path. The step's largest rise is from the path's end to the products apart.", "values": [{"quantity": "barrier", "definition": "The energy of saddle 1 less that of the adsorbed complex. It's the path's largest rise from a minimum to a later saddle. The path itself starts 0.45 eV above the latter, and no barrier between those two was calculated.", "eV": {"r²SCAN+rVV10": 0.52, "HSE06-D3(BJ)": 0.6, "rev-vdW-DF2": 0.56, "RPBE": 0.7, "ωB97M-V": 0.53}, "agreement": "The slab's 4 methods with dispersion span 0.08 eV, or 15% of r²SCAN+rVV10's value.", "zero_point_term_to_add_eV": {"r²SCAN+rVV10": -0.03}}, {"quantity": "saddle's energy from the gas", "definition": "The energy of saddle 1 less that of the reactants apart. It's negative where the saddle lies below the gas's level.", "eV": {"r²SCAN+rVV10": -1.45, "HSE06-D3(BJ)": -1.2, "rev-vdW-DF2": -0.96, "RPBE": 0.29, "ωB97M-V": -1.38}, "agreement": "The slab's 4 methods with dispersion agree on the sign, and span 0.49 eV, or 34% of r²SCAN+rVV10's value. RPBE, without dispersion, has the opposite sign to r²SCAN+rVV10.", "zero_point_term_to_add_eV": {"r²SCAN+rVV10": 0.1}}, {"quantity": "reverse barrier", "definition": "The energy of saddle 1 less that of the path's end. It's the largest such rise on the way back from the path's end.", "eV": {"r²SCAN+rVV10": 0.52, "HSE06-D3(BJ)": 0.66, "rev-vdW-DF2": 0.57, "RPBE": 0.83, "ωB97M-V": 0.62}, "agreement": "The slab's 4 methods with dispersion span 0.14 eV, or 27% of r²SCAN+rVV10's value.", "zero_point_term_to_add_eV": {"r²SCAN+rVV10": 0.04}}, {"quantity": "largest rise", "definition": "Each method's own largest rise from one state to a later one, between the reactants and the products, among the states that it calculated. In r²SCAN+rVV10 it's from the path's end to the products apart.", "eV": {"r²SCAN+rVV10": 2.5, "HSE06-D3(BJ)": 2.36, "rev-vdW-DF2": 2.06, "RPBE": 1.1, "ωB97M-V": 2.49}, "agreement": "The slab's 4 methods with dispersion span 0.44 eV, or 18% of r²SCAN+rVV10's value.", "zero_point_term_to_add_eV": {"r²SCAN+rVV10": -0.09}}, {"quantity": "adsorption energy", "definition": "The energy of the adsorbed complex less that of the reactants apart. It's negative where the gas binds. That state is a chemically bound adduct, with Al121–F115 formed. Only places near the reacting sites were searched.", "eV": {"r²SCAN+rVV10": -1.97, "HSE06-D3(BJ)": -1.8, "rev-vdW-DF2": -1.52, "RPBE": -0.41, "ωB97M-V": -1.9}, "agreement": "The slab's 4 methods with dispersion agree on the sign, and span 0.45 eV, or 23% of r²SCAN+rVV10's value. RPBE, without dispersion, has the same sign as r²SCAN+rVV10.", "zero_point_term_to_add_eV": {"r²SCAN+rVV10": 0.13}}, {"quantity": "reaction energy", "definition": "The energy of the products apart less that of the reactants apart. It's negative where the step releases energy. The surface after was relaxed from this path's end, and may not be in its lowest form.", "eV": {"r²SCAN+rVV10": 0.53, "HSE06-D3(BJ)": 0.5, "rev-vdW-DF2": 0.53, "RPBE": 0.56, "ωB97M-V": 0.49}, "agreement": "The slab's 4 methods with dispersion agree on the sign, and span 0.04 eV, or 8% of r²SCAN+rVV10's value. RPBE, without dispersion, has the same sign as r²SCAN+rVV10.", "zero_point_term_to_add_eV": {"r²SCAN+rVV10": -0.03}}, {"quantity": "reaction energy before anything leaves", "definition": "The energy of the path's end less that of the reactants apart.", "eV": {"r²SCAN+rVV10": -1.97, "HSE06-D3(BJ)": -1.85, "rev-vdW-DF2": -1.53, "RPBE": -0.54, "ωB97M-V": -2.0}, "agreement": "The slab's 4 methods with dispersion agree on the sign, and span 0.47 eV, or 24% of r²SCAN+rVV10's value. RPBE, without dispersion, has the same sign as r²SCAN+rVV10.", "zero_point_term_to_add_eV": {"r²SCAN+rVV10": 0.06}}, {"quantity": "desorption energy of what leaves", "definition": "The energy of the products apart less that of the path's end. It includes the surface's relaxation afterwards, and no barrier to it was searched for.", "eV": {"r²SCAN+rVV10": 2.5, "HSE06-D3(BJ)": 2.36, "rev-vdW-DF2": 2.06, "RPBE": 1.1, "ωB97M-V": 2.49}, "agreement": "The slab's 4 methods with dispersion agree on the sign, and span 0.44 eV, or 18% of r²SCAN+rVV10's value. RPBE, without dispersion, has the same sign as r²SCAN+rVV10.", "zero_point_term_to_add_eV": {"r²SCAN+rVV10": -0.09}}], "rate_constants": {"about": "log₁₀ of rates in s⁻¹ over one saddle at one site, by harmonic transition-state theory. Each takes its method's energies, and r²SCAN+rVV10's quantum vibrations of the atoms that the zero-point terms cover, with those under 50 cm⁻¹ raised to that. The spread is that of the methods with dispersion. It isn't the whole error, since tunnelling, other paths, anharmonic motion and the other atoms' entropy are left out. None is given where a barrier is too low for the theory, or from a molecule that the method binds by under 3kT. They haven't been checked against measurements, and aren't rates of growth or etching.", "tables": [{"of": "From the gas over saddle 1. It's for a free site and an ideal gas at 1 Torr, and holds while adsorbed molecules mostly desorb again. None is given where they would mostly fill the site. The products lie above this saddle, so the whole step can be far slower.", "rates": [{"celsius": 350, "log10_per_second": {"r²SCAN+rVV10": null, "HSE06-D3(BJ)": null, "rev-vdW-DF2": 3.9, "RPBE": -6.2, "ωB97M-V": null}}]}, {"of": "From the adsorbed complex over saddle 1. The molecule can desorb instead, so this doesn't rank gases by how readily they react. The products lie above this saddle, so the whole step can be far slower.", "rates": [{"celsius": 150, "log10_per_second": {"r²SCAN+rVV10": 5.9, "HSE06-D3(BJ)": 4.9, "rev-vdW-DF2": 5.4, "RPBE": 3.7, "ωB97M-V": 5.8}, "spread_in_decades": 1.0}, {"celsius": 250, "log10_per_second": {"r²SCAN+rVV10": 7.0, "HSE06-D3(BJ)": 6.2, "rev-vdW-DF2": 6.6, "RPBE": 5.2, "ωB97M-V": 6.9}, "spread_in_decades": 0.8}, {"celsius": 350, "log10_per_second": {"r²SCAN+rVV10": 7.8, "HSE06-D3(BJ)": 7.1, "rev-vdW-DF2": 7.4, "RPBE": 6.3, "ωB97M-V": 7.7}, "spread_in_decades": 0.7}]}, {"of": "Backwards from the path's end over saddle 1. The molecule can desorb instead, so this doesn't rank gases by how readily they react.", "rates": [{"celsius": 150, "log10_per_second": {"r²SCAN+rVV10": 4.3, "HSE06-D3(BJ)": 2.7, "rev-vdW-DF2": 3.8, "RPBE": 0.6, "ωB97M-V": 3.1}, "spread_in_decades": 1.6}, {"celsius": 250, "log10_per_second": {"r²SCAN+rVV10": 5.5, "HSE06-D3(BJ)": 4.2, "rev-vdW-DF2": 5.1, "RPBE": 2.5, "ωB97M-V": 4.6}, "spread_in_decades": 1.3}, {"celsius": 350, "log10_per_second": {"r²SCAN+rVV10": 6.3, "HSE06-D3(BJ)": 5.3, "rev-vdW-DF2": 6.0, "RPBE": 3.8, "ωB97M-V": 5.5}, "spread_in_decades": 1.0}]}]}, "notes": ["The potential also found a route to the products apart with no saddle, whose top it puts at +0.3 eV, so the gas may be able to leave without crossing this one."], "states": {"about": "All of these are r²SCAN+rVV10's, unless a key names another method. An atom's number is its place in the cell, and a bonded neighbour is any atom within about 1.3 times the sum of the covalent radii, which at a saddle can be a mere contact. Energies count from the surface before the step, with any arriving gas far away. An imaginary wavenumber is from DFT's curvature along a direction that the optimiser's model gave, so its size is a lower limit. Stiff vibrations are the harmonic ones above 1300 cm⁻¹, of the atoms around the reacting bonds alone. A slab's gap and edges are those of the whole thin slab at its k-points, surface states and underside included, so they aren't the material's own. Where a molecule has no bound empty level, its LUMO is a state of its box. The dipole is the whole cell's, and is positive where its positive end is on top.", "in_order": [{"state": "the surface before the step", "is": "a minimum", "lengths_Å": {"F115–Sc30": 1.83}, "bonded_neighbours_Å": {"Sc30": "F115 1.83, F93 2.07, F106 2.07, F110 2.07, F92 2.07, F90 2.15", "F115": "Sc30 1.83"}, "bader_charges_e": {"Sc30": 2.25, "F115": -0.69}, "gap_eV": {"r²SCAN+rVV10": 5.96, "HSE06-D3(BJ)": 7.66}, "band_edges_from_the_vacuum_eV": {"r²SCAN+rVV10": {"highest_filled": -10.08, "lowest_empty": -4.12}, "HSE06-D3(BJ)": {"highest_filled": -11.18, "lowest_empty": -3.52}}, "dipole_e_Å": 0.01}, {"state": "the arriving gas", "is": "a molecule of AlC₃H₉", "lengths_Å": {"Al121–C130": 1.95}, "bonded_neighbours_Å": {"Al121": "C122 1.95, C126 1.95, C130 1.95", "C130": "H133 1.09, H131 1.09, H132 1.10, Al121 1.95"}, "bader_charges_e": {"Al121": 2.35, "C130": -0.75}, "homo_lumo_gap_eV": {"r²SCAN+rVV10": 5.76, "HSE06-D3(BJ)": 6.42}}, {"state": "the adsorbed complex", "is": "a minimum off the path, the lowest that was found with the gas whole, which may lie at another site", "energy_eV": -1.97, "lengths_Å": {"Al121–C130": 2.03, "Al121–F115": 1.85, "C130–Sc23": 2.65}, "bonded_neighbours_Å": {"Sc23": "F70 1.98, F98 2.00, F97 2.00, F99 2.03, F92 2.06, H131 2.24, C130 2.65", "F115": "Al121 1.85, Sc30 1.99", "Al121": "F115 1.85, C122 1.94, C126 2.02, C130 2.03", "C130": "H132 1.09, H131 1.09, H133 1.10, Al121 2.03, Sc23 2.65"}, "bader_charges_e": {"Sc23": 2.25, "F115": -0.84, "Al121": 2.42, "C130": -0.69, "sum over the atoms from the gas": 0.17}, "gap_eV": {"r²SCAN+rVV10": 3.12, "HSE06-D3(BJ)": 4.38}, "dipole_e_Å": 0.29, "other_bonds_since_the_reactants": "Sc21–C126, Sc21–H128, Sc23–C130 and Sc23–H131 formed"}, {"state": "the path's start", "is": "a minimum", "energy_eV": -1.52, "lengths_Å": {"C130–Sc30": 2.64, "Al121–F115": 3.37, "Al121–C130": 2.03, "F115–Sc30": 4.04}, "other_bonds_since_the_reactants": "Sc21–C126, Sc21–H128, Sc27–F115, Sc30–H133 and F114–Al121 formed"}, {"state": "saddle 1", "is": "a saddle", "energy_eV": -1.45, "lengths_Å": {"C130–Sc30": 2.5, "Al121–F115": 2.65, "Al121–C130": 2.05, "F115–Sc30": 3.89}, "angles_deg": {"Al121–C130–Sc30": 117, "F115–Sc30–C130": 48, "C130–Al121–F115": 75, "Sc30–F115–Al121": 70}, "imaginary_wavenumber_per_cm": 59, "bonded_neighbours_Å": {"Sc30": "F106 1.96, F90 1.99, F93 2.00, F92 2.07, F110 2.07, H133 2.23, H131 2.23, C130 2.50", "F115": "Sc27 1.89", "Al121": "F114 1.83, C122 1.95, C130 2.05, C126 2.07", "C130": "H132 1.10, H133 1.10, H131 1.11, Al121 2.05, Sc30 2.50"}, "bader_charges_e": {"Sc30": 2.25, "F115": -0.75, "Al121": 2.45, "C130": -0.69}, "gap_eV": {"r²SCAN+rVV10": 3.27, "HSE06-D3(BJ)": 4.52}, "dipole_e_Å": 0.53, "other_bonds_since_the_reactants": "Sc21–C126, Sc21–H128, Sc27–F115, Sc30–H131, Sc30–H133 and F114–Al121 formed"}, {"state": "intermediate 1", "is": "a minimum", "energy_eV": -1.69, "lengths_Å": {"C130–Sc30": 2.3, "Al121–F115": 1.86, "Al121–C130": 2.21, "F115–Sc30": 3.58}, "other_bonds_since_the_reactants": "Sc21–C126, Sc21–H128, Sc21–H129, Sc27–F115, Sc30–H131, Sc30–H133 and F114–Al121 formed"}, {"state": "saddle 2", "is": "a saddle", "energy_eV": -1.66, "lengths_Å": {"C130–Sc30": 2.23, "Al121–F115": 1.81, "Al121–C130": 2.55, "F115–Sc30": 3.56}, "angles_deg": {"Al121–C130–Sc30": 105, "F115–Sc30–C130": 54, "C130–Al121–F115": 81, "Sc30–F115–Al121": 83}, "imaginary_wavenumber_per_cm": 107, "bonded_neighbours_Å": {"Sc30": "F106 2.01, F93 2.03, F110 2.09, F92 2.10, F90 2.10, C130 2.23", "F115": "Al121 1.81, Sc27 2.04", "Al121": "F115 1.81, F114 1.89, C122 1.95, C126 2.03", "C130": "H132 1.10, H133 1.10, H131 1.11, Sc30 2.23"}, "bader_charges_e": {"Sc30": 2.21, "F115": -0.85, "Al121": 2.48, "C130": -0.62}, "gap_eV": {"r²SCAN+rVV10": 3.32, "HSE06-D3(BJ)": 4.56}, "dipole_e_Å": 0.5, "other_bonds_since_the_reactants": "Sc21–C126, Sc21–H129, Sc27–F115 and F114–Al121 formed"}, {"state": "the path's end", "is": "a minimum", "energy_eV": -1.97, "lengths_Å": {"C130–Sc30": 2.18, "Al121–F115": 1.79, "Al121–C130": 3.9, "F115–Sc30": 3.98}, "bonded_neighbours_Å": {"Sc30": "F106 2.03, F93 2.06, F92 2.07, F110 2.07, F90 2.16, C130 2.18", "F115": "Al121 1.79, Sc27 2.08", "Al121": "F115 1.79, F114 1.80, C122 1.93, C126 1.98", "C130": "H132 1.10, H133 1.10, H131 1.10, Sc30 2.18"}, "bader_charges_e": {"Sc30": 2.17, "F115": -0.86, "Al121": 2.47, "C130": -0.51}, "gap_eV": {"r²SCAN+rVV10": 2.59, "HSE06-D3(BJ)": 3.88}, "dipole_e_Å": 0.36, "other_bonds_since_the_reactants": "Sc27–F115 and F114–Al121 formed"}, {"state": "the surface after the step", "is": "a minimum", "lengths_Å": {"C130–Sc30": 2.17}, "stiff_vibrations_per_cm": [1420, 1423, 2983, 3058, 3066], "bonded_neighbours_Å": {"Sc30": "F110 2.07, F106 2.07, F93 2.07, F92 2.07, F90 2.22, C130 2.17", "C130": "H133 1.10, H132 1.10, H131 1.10, Sc30 2.17"}, "bader_charges_e": {"Sc30": 2.16, "C130": -0.5}, "gap_eV": {"r²SCAN+rVV10": 2.52, "HSE06-D3(BJ)": 3.8}, "band_edges_from_the_vacuum_eV": {"r²SCAN+rVV10": {"highest_filled": -6.49, "lowest_empty": -3.98}, "HSE06-D3(BJ)": {"highest_filled": -7.17, "lowest_empty": -3.37}}, "dipole_e_Å": 0.14}, {"state": "the leaving gas", "is": "a molecule of AlC₂H₆F", "lengths_Å": {"Al121–F115": 1.66}, "bonded_neighbours_Å": {"F115": "Al121 1.66", "Al121": "F115 1.66, C122 1.94, C126 1.94"}, "bader_charges_e": {"F115": -0.89, "Al121": 2.41}, "homo_lumo_gap_eV": {"r²SCAN+rVV10": 6.16, "HSE06-D3(BJ)": 6.68}}]}, "structures": {"about": "Positions in Å of the reacting groups and the atoms that hold them, with the vacuum along +z. The minima and saddles are r²SCAN+rVV10's. The slab is periodic in its plane, so two bonded atoms may be printed a cell apart.", "the path's start": "Sc21 -1.27 -3.87 15.95; Sc27 3.84 -1.28 16.04; Sc30 0.04 -0.03 16.17; F90 -0.24 0.17 14.21; F92 -1.89 0.61 16.44; F93 -0.59 -1.94 15.95; F106 1.90 -0.51 15.72; F110 0.63 1.94 16.37; F114 1.88 -4.15 17.88; F115 3.39 -1.56 17.83; Al121 0.67 -3.23 18.89; C122 1.21 -3.66 20.71; H123 1.26 -4.74 20.90; H124 2.20 -3.25 20.94; H125 0.52 -3.25 21.45; C126 -1.10 -4.11 18.39; H127 -1.36 -4.32 19.43; H128 -1.99 -3.52 18.10; H129 -1.19 -5.12 17.97; C130 0.50 -1.26 18.47; H131 -0.55 -1.08 18.20; H132 0.78 -0.61 19.30; H133 1.26 -1.12 17.69", "saddle 1": "Sc21 -1.24 -3.84 15.97; Sc27 3.81 -1.33 16.04; Sc30 0.06 -0.03 16.15; F90 -0.24 0.22 14.20; F92 -1.89 0.62 16.41; F93 -0.60 -1.91 15.90; F106 1.89 -0.55 15.69; F110 0.65 1.94 16.33; F114 1.97 -4.06 17.76; F115 3.17 -1.71 17.78; Al121 0.96 -2.85 18.67; C122 1.60 -3.12 20.49; H123 1.61 -4.17 20.78; H124 2.61 -2.74 20.62; H125 0.98 -2.60 21.23; C126 -0.86 -3.78 18.38; H127 -1.01 -3.89 19.46; H128 -1.79 -3.25 18.12; H129 -0.96 -4.84 18.07; C130 0.50 -0.85 18.47; H131 -0.55 -0.59 18.22; H132 0.55 -0.56 19.52; H133 1.24 -0.17 18.03", "saddle 2": "Sc21 -1.23 -3.78 15.95; Sc27 3.75 -1.31 15.95; Sc30 0.07 0.00 16.26; F90 -0.23 0.23 14.20; F92 -1.92 0.63 16.41; F93 -0.59 -1.87 15.84; F106 1.91 -0.49 15.63; F110 0.64 2.01 16.29; F114 2.23 -4.26 17.90; F115 2.78 -1.83 17.67; Al121 1.45 -2.67 18.57; C122 2.03 -2.62 20.44; H123 2.46 -3.58 20.73; H124 2.80 -1.86 20.61; H125 1.22 -2.41 21.14; C126 -0.42 -3.42 18.38; H127 -0.69 -3.55 19.44; H128 -1.25 -2.78 18.03; H129 -0.52 -4.46 18.02; C130 0.42 -0.34 18.43; H131 -0.63 -0.05 18.59; H132 0.68 -0.77 19.40; H133 1.01 0.59 18.43", "the path's end": "Sc21 -1.24 -3.78 15.98; Sc27 3.74 -1.34 16.03; Sc30 0.00 0.06 16.32; F90 -0.20 0.14 14.17; F92 -1.97 0.69 16.34; F93 -0.69 -1.86 16.06; F106 1.86 -0.64 15.88; F110 0.68 2.01 16.10; F114 2.78 -4.57 18.03; F115 3.05 -1.96 17.89; Al121 2.26 -3.14 18.99; C122 3.15 -3.06 20.70; H123 2.83 -3.87 21.36; H124 4.23 -3.13 20.60; H125 2.93 -2.13 21.22; C126 0.29 -3.29 18.76; H127 -0.26 -3.02 19.66; H128 -0.06 -2.63 17.97; H129 0.05 -4.34 18.54; C130 0.20 0.14 18.50; H131 0.00 1.16 18.83; H132 -0.50 -0.51 19.03; H133 1.21 -0.11 18.85"}, "notes_on_the_results": {"doubts": ["The path's start lies 0.45 eV above the adsorbed complex. No path up to it was converged, so a higher saddle may lie there.", "Another proposed path, which might be lower, came to nothing in DFT. The path has a hump, at which no saddle was found.", "At the path's start F115 has already moved 3.9 Å, and bonded to a new metal atom. That move's saddle wasn't sought, and may be the higher one."]}, "run_times": ["search for a molecule's low forms with the learned potential OrbMol-v2, 2 runs (10 to 13 atoms): 18 s each on 8 vCPUs (AMD EPYC).", "search for the step's paths with the learned potential PET-MAD and D3(BJ) (133 atoms): 10,289 s on 16 vCPUs (Intel Xeon).", "r²SCAN+rVV10 relaxation, with the learned potential PET-MAD choosing the steps, 9 runs (120 to 133 atoms): 62 to 352 s each on 16 vCPUs (AMD EPYC, AMD EPYC 9755, Intel Xeon).", "r²SCAN+rVV10 single point, with a search for lower electronic states, 14 runs (120 to 133 atoms): 87 to 460 s each on 16 vCPUs (AMD EPYC, AMD EPYC 9755, Intel Xeon, Intel Xeon 6975P-C, Intel Xeon Platinum 8488C).", "r²SCAN+rVV10 relaxation of a molecule in the DFT code, with the learned potential PET-MAD choosing the steps, 3 runs (10 to 13 atoms): 21 to 46 s each on 8 vCPUs (AMD EPYC, AMD EPYC 9755).", "r²SCAN+rVV10 single point of a molecule in the DFT code, with a search for lower electronic states, 5 runs (10 to 13 atoms): 26 to 50 s each on 8 vCPUs (AMD EPYC, AMD EPYC 9755).", "r²SCAN+rVV10 search for saddles and their ends in the DFT code, with the learned potential PET-MAD choosing the steps (133 atoms): 14,216 s on 16 vCPUs (Intel Xeon).", "rev-vdW-DF2 single point of a molecule in the DFT code, with a search for lower electronic states, 4 runs (10 to 13 atoms): 19 to 33 s each on 8 vCPUs (AMD EPYC, AMD EPYC 9755).", "RPBE single point of a molecule in the DFT code, with a search for lower electronic states, 4 runs (10 to 13 atoms): 10 to 19 s each on 8 vCPUs (AMD EPYC, AMD EPYC 9755).", "HSE06-D3(BJ) single point of a molecule in the DFT code, with a search for lower electronic states, 4 runs (10 to 13 atoms): 26 to 46 s each on 8 vCPUs (AMD EPYC, AMD EPYC 9755).", "ωB97M-V single point of a molecule in the DFT code, with a search for lower electronic states, 2 runs (10 to 13 atoms): 118 to 134 s each on 8 vCPUs (AMD EPYC, Intel Xeon 6975P-C).", "rev-vdW-DF2 single point, with a search for lower electronic states, 3 runs (120 to 123 atoms): 55 to 91 s each on 16 vCPUs (AMD EPYC, Intel Xeon).", "RPBE single point, with a search for lower electronic states, 3 runs (120 to 123 atoms): 38 to 126 s each on 16 vCPUs (AMD EPYC, Intel Xeon).", "HSE06-D3(BJ) single point, with a search for lower electronic states, 2 runs (120 to 123 atoms): 439 to 1,115 s each on 16 vCPUs (AMD EPYC, Intel Xeon).", "ωB97M-V single point, with a search for lower electronic states (120 atoms): 3,091 s on 16 vCPUs (Intel Xeon).", "rev-vdW-DF2 single points on 5 structures in the DFT code, with a search for lower electronic states (133 atoms): 544 s on 16 vCPUs (AMD EPYC 9755).", "RPBE single points on 5 structures in the DFT code, with a search for lower electronic states (133 atoms): 253 s on 16 vCPUs (AMD EPYC).", "HSE06-D3(BJ) single points on 5 structures in the DFT code, with a search for lower electronic states (133 atoms): 104 s on one H100.", "ωB97M-V single points on 5 structures in the DFT code, with a search for lower electronic states (133 atoms): 282 s on one H100.", "r²SCAN+rVV10 force constants by finite differences in the DFT code, 6 runs (120 to 133 atoms): 767 to 3,446 s each on 16 vCPUs (AMD EPYC, Intel Xeon).", "r²SCAN+rVV10 force constants by finite differences in the DFT code, 2 runs (10 to 13 atoms): 422 to 507 s each on 8 vCPUs (AMD EPYC, AMD EPYC 9755).", "search for bound states with the learned potential PET-MAD and D3(BJ) (133 atoms): 277 s on 16 vCPUs (Intel Xeon).", "HSE06-D3(BJ) single point, with a search for lower electronic states (120 atoms): 24 s on one H100.", "ωB97M-V single point, with a search for lower electronic states (120 atoms): 54 s on one H200.", "search for low forms with the learned potential PET-MAD and D3(BJ) (123 atoms): 1,782 s on 16 vCPUs (AMD EPYC).", "a run of the DFT code that needed more memory (123 atoms): 796 s on 16 vCPUs (AMD EPYC).", "ωB97M-V single point, with a search for lower electronic states (123 atoms): 1,868 s on 32 vCPUs (Intel Xeon).", "r²SCAN+rVV10 relaxation of a molecule in the DFT code, with the learned potential OrbMol-v2 choosing the steps, 2 runs (10 to 13 atoms): 20 to 28 s each on 16 vCPUs (AMD EPYC).", "a run of the DFT code that needed more memory, 2 runs (10 to 13 atoms): 31 to 49 s each on 8 vCPUs (AMD EPYC).", "ωB97M-V single point of a molecule in the DFT code, with a search for lower electronic states, 2 runs (10 to 13 atoms): 19 s each on one H200."]}